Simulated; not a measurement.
{"formula": "Ca3SbP", "space_group": "Pmmn", "property": "Bader charges", "method": {"name": "r²SCAN+rVV10, with Bader's analysis of the density", "program": "our DFT code", "known_error": "In our tests on over 100 crystals, our DFT code's and VASP's mean charges of an element differed by 0.01 e in the median, and by about 0.3 e at most, in perchlorates, where our DFT code's match a calculation with all the electrons."}, "notes": ["A Bader charge is not an oxidation state: in a salt it's usually smaller, and in an alloy it also counts how the atoms share the space.", "Our own script averages the atoms' charges, and gives any maximum of the density on a bond between two like atoms of a non-metal or metalloid to those atoms.", "The values leave out spin–orbit coupling.", "The remaining notes are on the crystal's structure and ground state.", "Without spin–orbit coupling, a narrow gap in r²SCAN+rVV10 of a compound of Sb, Te, Hg or Tl can be too wide as well as too narrow."], "structure": {"origin_choice": 2, "cell": {"a": 4.484, "b": 7.081, "c": 8.998}, "sites": [["Ca", "2a", 0.25, 0.25, 0.0741], ["Ca", "4e", 0.25, 0.0103, 0.6591], ["Sb", "2b", 0.25, 0.75, 0.1515], ["P", "2a", 0.25, 0.25, 0.3947]], "relaxed_in": "r²SCAN+rVV10", "starting_structure": "a calculated one from the Alexandria database"}, "values": {"mean_charges_e": {"Ca": 1.4, "Sb": -2.07, "P": -2.12}, "mean_basin_volumes_Å3": {"Ca": 15.6, "Sb": 55.5, "P": 40.7}}, "ground_state": {"method": "r²SCAN+rVV10", "program": "our DFT code", "energy_above_hull_meV_per_atom": 0, "magnetic_order": "none"}, "run_times": {"this_property": ["Our DFT code, r²SCAN+rVV10 single point with Bader charges (10 atoms, 144 k-points): 26 s on 4 vCPUs (AMD EPYC)."]}}